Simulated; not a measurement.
{"step": "Si2H6* → 2 SiH3*", "covered_by": "acac*, 5 in the cell, or 3.4 a nm²", "abbreviations": {"acac": "acetylacetonate, C5H7O2"}, "face": "CoSi₂(111)", "about": "Part of a network of reactions for the thermal atomic layer deposition of CoSi2 on itself. The slab was cut from the crystal at rev-vdW-DF2's lattice (a = 5.349 Å), and is 10.7 Å thick, with its lowest 50% of atoms held and Si outermost. In rev-vdW-DF2 it had the lowest surface energy of 18 endings of 9 low-index faces that aren't polar, each in its smallest cell, at chemical potentials midway between those of the film's equilibria with its two neighbouring solids. In rev-vdW-DF2's tests of this slab with Cl, CO and an adatom, a finer k-mesh than the energies' moved an energy of adsorption by up to 0.02 eV (1.6%), a wider cell (where the site was the same) by 0.01 eV (1.2%), and more held layers by 0.09 eV (7.5%), where the percentages are of those energies' mean size.", "method": "Plane-wave PAW DFT in our DFT code. rev-vdW-DF2 made the structures and vibrations, from starts that learned potentials proposed, and r²SCAN+rVV10, optB88-vdW and RPBE are single points on those structures. optB88-vdW is close kin to rev-vdW-DF2, so their agreement shows little. RPBE has no dispersion, so it binds large fragments too weakly, to the slab and to each other. A star marks what is adsorbed. Energies are electronic, with no zero-point energy unless they say so. PET-MAD ran with D3 dispersion. The slab is Co48Si96, with its lowest 72 atoms held, in a cell of 1.49 nm² by 30 Å, with a dipole correction. Its k-mesh is 2×2 shifted for structures and 3×3 shifted for energies, which are extrapolated from a Gaussian smearing of 0.2 eV. Each energy had a search for lower electronic states. rev-vdW-DF2's also tested for a magnet, and the other methods have spin only where it found one. In a bond or a structure the slab's atoms are marked (s) and the layer's (l), and z is from the slab's highest atom under the layer alone. Atoms count as bonded within 1.22 times the sum of their covalent radii plus 0.1 Å, and hollows of different stacking aren't told apart. Wavenumbers are with the slab held still, so by the reduced mass the stretch of a bond to one of its atoms is too low, by up to about half where that atom is much the lighter. The layer is held still too, so the stretch of a heavy atom's bond to one of its light atoms can be several times too low. The layer's copies are spectators, and whatever the equation names is added to them. Every structure has that same count, which stay whole on the slab but are arranged anew, and its energy is taken against the layer alone, as its own search arranged it, which needn't be the lowest way. What is added can squeeze the spectators into the rest of a small cell, which can cost more than on a wide face at this coverage. Only a metal atom that is added, bare or in a complex, may bond to spectators, and not if one of its ligands is their like. Any other bond to one counts as another species, and so as another step. Whether such a layer would form, or last at a process's temperature, isn't tested here. Each reactant and product is at its lowest found, in a cell of its own with the whole layer. But Si2H6* was sought by landing the free molecule, so a lower form may lie behind a barrier. A path may pass through such a form, and the values still count from the given one.", "the_layer_alone_in_rev-vdW-DF2": {"copies_by_their_bonds": {"O to 1 Si (×2)": 5}}, "search": "The learned potential PET-MAD began 18 scans and 40 guesses with the bonds half made, tried tops in 80 further arrangements of the spectators, and refined the lowest. DFT tried 2 of its lowest paths, and a lower one may exist. Moves between sites, of the spectators too, are taken to be faster than the step.", "known_errors": ["Against 15 barriers of small molecules on Ru, Rh, Ir and NiAl, derived from measurements (three are those of functionals that match molecular beams, one of them RPBE), the mean absolute error was 0.41 eV (46% of the mean size) in rev-vdW-DF2, 0.50 (55%) in r²SCAN+rVV10, 0.35 (39%) in optB88-vdW and 0.16 (18%) in RPBE. On average rev-vdW-DF2 put the 7 from the gas 0.56 eV (77%) too low, the 5 splittings on the surface 0.29 eV (31%) too low and the 3 recombinations 0.28 eV (22%) too high. In rev-vdW-DF2, 29 differences between them of over 0.2 eV (0.87 on average) were 58% off, and 86% had the right sign. So rev-vdW-DF2 missed our pass mark (0.2 eV and 25%, with differences under 50% off and 85% right in sign). RPBE met it. Trends between faces are barely tested. No measured case had a halogen, a precursor or a large ligand, or was on Mo or a silicide.", "That check is of clean faces. Among spectators only two values were checked, water's binding among O on Ru and CO's barrier to burning among O on Rh (with 0.44 of a layer, against the measured 0.5), and the mean absolute error was 0.18 eV (20% of the mean size) in rev-vdW-DF2, 0.33 (37%) in r²SCAN+rVV10, 0.18 (21%) in optB88-vdW and 0.27 (30%) in RPBE. These are too few for a pass.", "A lower arrangement may exist. A fragment that is no step's reactant has seldom had such a start.", "Of 161 random states and tops on covered faces, a search twice as long from another seed found one lower by over 0.1 eV for 29 (18%), by 1.12 eV at most, and only a higher one for 25. It found one for 1 of the 2 that had none.", "In 14 random cases with no spin in the narrower cells, VASP's r²SCAN+rVV10 gave the saddles' heights over their two ends within 0.008 eV of this program's on average (1.0% of their mean size), and 0.04 eV at worst."], "outcome": "The top is a saddle that was converged on DFT's forces, with a negative curvature along its mode. DFT relaxations from its two sides gave the structures before and after it. Those could stop at 0.05 eV/Å, so either may be a shelf and no true minimum.", "top_above_the_reactants_eV": {"covered": {"r²SCAN+rVV10": 1.83, "optB88-vdW": 1.67, "RPBE": 2.75}, "clean": {"rev-vdW-DF2": 0.75, "r²SCAN+rVV10": 0.72, "optB88-vdW": 0.87, "RPBE": 0.98}}, "top_above_the_free_molecule_eV": {"covered": {"r²SCAN+rVV10": 1.56, "optB88-vdW": 1.29, "RPBE": 2.9, "signs": "agree"}, "clean": {"rev-vdW-DF2": 0.4, "r²SCAN+rVV10": 0.39, "optB88-vdW": 0.44, "RPBE": 1.17}}, "top_above_the_products_eV": {"covered": {"r²SCAN+rVV10": 4.13, "optB88-vdW": 0.86, "RPBE": 1.5}, "clean": {"rev-vdW-DF2": 2.27, "r²SCAN+rVV10": 2.54, "optB88-vdW": 2.19, "RPBE": 2.21}}, "reaction_energy_eV": {"covered": {"r²SCAN+rVV10": -2.3, "optB88-vdW": 0.82, "RPBE": 1.24, "signs": "differ"}, "clean": {"rev-vdW-DF2": -1.53, "r²SCAN+rVV10": -1.82, "optB88-vdW": -1.32, "RPBE": -1.23}}, "rates": {"about": "By transition-state theory, at kT/h over the highest in free energy of the top and the two sides, with no tunnelling, diffusion or count of equivalent paths. Where two fragments meet, a constant is per site, and is to be multiplied by both coverages. The adsorbate's atoms vibrate harmonically on a rigid slab, with imaginary modes and those under 50 cm⁻¹ raised to that, which understates the entropy of what is loosely bound. They leave out the layer's own vibrations and the entropy of its arrangements.", "°C": [200, 300, 400], "forward": {"rev-vdW-DF2_zero_point_change_to_the_top_eV": -0.08, "rev-vdW-DF2_prefactor_over_the_top_at_300_°C_per_s": "2.4e+11", "log10_rate_constant_per_s": {"rev-vdW-DF2": [-5.9, -2.9, -0.7], "r²SCAN+rVV10": [-7.3, -4.0], "optB88-vdW": [-5.7, -2.7, -0.5], "RPBE": [-17.1, -12.1, -8.6], "range_without_RPBE": [1.6, 1.3, 1.2]}}, "backward": {"rev-vdW-DF2_zero_point_change_to_the_top_eV": -0.07, "rev-vdW-DF2_prefactor_over_the_top_at_300_°C_per_s": "2.6e+14", "log10_rate_constant_per_s": {"rev-vdW-DF2": [-5.9, -2.2, 0.3], "r²SCAN+rVV10": [-29.0, -21.3, -15.9], "optB88-vdW": [5.9, 7.5, 8.6], "RPBE": [-1.0, 1.8, 3.8], "range": [34.9, 28.8, 24.5], "range_without_RPBE": [34.9, 28.8, 24.5]}}, "from_the_gas": {"about": "Of an ideal gas that is trapped at every collision, and then either leaves or takes this step, on 15 sites a nm². It assumes a free way to where the path begins, which may be a ready hole in the layer, so the real chance may be orders of magnitude lower.", "collisions_per_site_and_s_at_10_Pa": [10000.0, 9300.0, 8600.0], "log10_chance_per_collision_if_the_way_in_is_free": {"rev-vdW-DF2": [-18.5, -15.7, -13.8], "r²SCAN+rVV10": [-19.9, -16.9, -14.7], "optB88-vdW": [-16.9, -14.4, -12.7], "RPBE": [-34.1, -28.6, -24.7], "range": [17.2, 14.2, 12.0], "range_without_RPBE": [3.0, 2.5, 2.0]}}}, "in_rev-vdW-DF2": {"apart": {"Si2H6*": "it lies clear of the slab", "SiH3*": "Si to 1 Co and 1 Si; H to 1 Co"}, "along_the_path": {"before": {"eV_against_the_top_on_the_structures_mesh": -0.66, "parting_Si1–Si5_Å": 2.37, "bonded": "it lies clear of the slab"}, "top": {"eV_against_the_top_on_the_structures_mesh": 0.0, "parting_Si1–Si5_Å": 2.81, "bonded": "Si to 1 Co and 2 Si"}, "after": {"eV_against_the_top_on_the_structures_mesh": -0.17, "parting_Si1–Si5_Å": 3.86, "bonded": "Si to 1 Co and 3 Si"}}, "at_the_top": {"bonds_to_the_slab_Å": {"Si5–Co(s)": [2.57], "Si5–Si(s)": [2.91, 2.93]}, "own_bonds_Å": {"Si1–H2": 1.52, "Si1–H3": 1.52, "Si1–H4": 1.52, "Si1–Si5": 2.81, "Si5–H6": 1.5, "Si5–H7": 1.49, "Si5–H8": 1.49}, "bader_charge_e": -0.3, "bader_charges_e": {"Si1": 1.65, "H2": -0.68, "H3": -0.68, "H4": -0.68, "Si5": 2.0, "H6": -0.64, "H7": -0.64, "H8": -0.64}, "work_function_eV": {"the_layer_alone": 2.62, "with_it": 3.25}, "wavenumbers_cm-1": "202i 68 92 101 136 157 212 245 270 305 535 660 695 735 770 782 912 916 1975 2001 2005 2079 2130 2154", "to_the_nearest_spectators_Å": ["H6–H(l) 2.03", "H6–C(l) 2.53", "Si1–H(l) 2.81"]}}, "notes": ["Some of the clean face's values are from a cell of another width.", "In RPBE the reactant lies above the free molecule at this structure, so barriers and rates from that state mean little there."], "doubts": ["Some of these results are doubtful; see the notes after them."], "notes_on_the_results": {"doubts": ["SiH3*, with the layer, moves an atom of the slab by about 0.96 Å, so it doesn't simply lie on the face as that was cut.", "The top, with the layer, moves an atom of the slab by about 0.95 Å, so it doesn't simply lie on the face as that was cut.", "Past the top one product has yet to bond to the surface. DFT didn't follow the rest of the way, so the barrier may be too low."]}, "run_times": ["a search for a fragment's layers with the learned potential PET-MAD (270 atoms): 12,859 s on 16 vCPUs (AMD EPYC).", "anneals by molecular dynamics, and relaxations with a learned potential, and not DFT (214 atoms): 112 s on one shared H100.", "relaxations with a learned potential, and not DFT (214 atoms): 5 s on one shared H100.", "rev-vdW-DF2 relaxation of a slab in our DFT code, 5 runs (214 atoms): 328 to 832 s each on 16 vCPUs (AMD EPYC).", "rev-vdW-DF2 single point on a slab in our DFT code, with a search for lower electronic states, 3 runs (214 to 222 atoms): 372 to 589 s each on 32 vCPUs (AMD EPYC).", "a search for a fragment's poses with the learned potential PET-MAD (152 atoms): 424 s on 16 vCPUs (AMD EPYC).", "a search for a step's saddles with the learned potential PET-MAD, 2 runs (152 to 222 atoms): 3,496 to 6,717 s each on 16 vCPUs (AMD EPYC, Intel Xeon).", "a search for a fragment's poses among spectators with the learned potential PET-MAD (222 atoms): 1,712 s on 16 vCPUs (AMD EPYC).", "rev-vdW-DF2 search for a saddle and its ends in our DFT code, with the learned potential PET-MAD choosing the steps (222 atoms): 1,940 s on 16 vCPUs (AMD EPYC).", "r²SCAN+rVV10 single point on a slab in our DFT code, with a search for lower electronic states, 2 runs (214 to 222 atoms): 197 to 353 s each on 32 vCPUs (AMD EPYC, Intel Xeon).", "optB88-vdW single point on a slab in our DFT code, with a search for lower electronic states, 2 runs (214 to 222 atoms): 65 to 247 s each on 32 vCPUs (AMD EPYC, Intel Xeon).", "RPBE single point on a slab in our DFT code, with a search for lower electronic states, 2 runs (214 to 222 atoms): 54 to 63 s each on 32 vCPUs (AMD EPYC).", "rev-vdW-DF2 single point on a slab in our DFT code, with a search for lower electronic states (214 atoms): 122 s on 16 vCPUs (Intel Xeon).", "rev-vdW-DF2 force constants of an adsorbate by finite differences in our DFT code, 2 runs (222 atoms): 590 to 873 s each on 16 vCPUs (AMD EPYC)."]}